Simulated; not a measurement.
{"formula": "CeNiGa2", "space_group": "Cmmm", "property": "surface energy and work function", "of": {"face": "(1 3 1)", "termination": "Ni, with Ga at 0.40 Å beneath it as cut"}, "method": {"name": "r²SCAN on a slab", "program": "dft", "known_error": "In our r²SCAN tests on four faces of Fe and Ni, work functions were 0.25 to 1.0 eV too low, and Fe's mean surface energy matched measurement; other magnets' are untested."}, "notes": ["The slab was started in the crystal's magnetic order, and no other was tried at the face.", "Its f electrons can settle in other orbitals than the crystal's, which isn't checked directly. In our tests that moved a metal's surface energy by about 0.1 J/m², and made an oxide's far too high.", "The surface stress is rough: in our test on one face of a metal, it went from 0.8 to 1.9 N/m with the mesh and the thickness.", "The moments are sizes, for each element's outermost atoms, however deep those lie. Each is within a sphere whose radius is about 0.4 of its atom's shortest bond, so a change in that bond at the face changes the value by that alone.", "The cut breaks 17.4 Ce–Ga (3.17 to 3.33 Å), 6.9 Ce–Ni (3.18 Å), 6.9 Ni–Ga (2.44 to 2.45 Å), 5.2 Ga–Ga (2.52 to 2.95 Å) and 1.7 Ni–Ni (2.53 Å) bonds per nm², for the two new faces together.", "The slab is bare and stoichiometric. A learned potential (PET-OMat) chose its cut and starting positions, from which r²SCAN relaxed it. A reconstruction may have been missed, and no other thickness was tried.", "The remaining notes are on the crystal's structure and ground state.", "r²SCAN leaves the 4f electron of trivalent Ce at the Fermi level, which can make an insulator a metal. A partly filled 4f shell has several states in r²SCAN, and a calculation can end in one that is up to 0.1 eV per atom above the lowest.", "r²SCAN can give a metal moments that are too large, or that the real one lacks, and can choose the wrong order."], "caution": "Some of these results are doubtful; see the notes after them.", "structure": {"cell": {"a": 4.176, "b": 17.429, "c": 4.165}, "sites": [["Ce", "4i", 0, 0.3586, 0], ["Ni", "4j", 0, 0.0725, 0.5], ["Ga", "2a", 0, 0, 0], ["Ga", "2c", 0.5, 0, 0.5], ["Ga", "4j", 0, 0.2096, 0.5]], "relaxed_in": "r²SCAN", "starting_structure": "a calculated one from the Materials Project", "slab": {"atoms": 32, "thickness_A": 10.5, "surface_cell": {"a": 5.9, "b": 9.87, "gamma": 81.3}}}, "values": {"surface_energy_J_per_m2": 1.19, "work_function_eV": 3.52, "tensile_surface_stress_averaged_over_directions_N_per_m": 0.1, "outer_atoms_move_out_from_slab_middle_A": {"Ni": -0.57}, "moment_within_spheres_of_topmost_atoms_μB": {"Ce": 1.01}, "their_moment_within_spheres_in_the_crystal_μB": {"Ce": 0.86}}, "ground_state": {"method": "r²SCAN", "program": "dft", "energy_above_hull_meV_per_atom": 0, "magnetic_order": "antiferromagnetic", "kind_of_order_is_decided_in_this_method": false}, "notes_on_the_results": {"notes": ["Those differ slightly, which adds to the error of any difference between the runs, and can by itself fail a check.", "The remaining notes are on the crystal's structure and ground state.", "The magnetic order is undecided, since the lowest states are too close to rank with confidence.", "A distortion to a lower symmetry strains the crystal by up to 0.2%, which is averaged out in the structure that is given."]}, "run_times": {"this_property": ["The learned potential PET-OMat, first guess at the structure, which DFT may not use (16 atoms): 9 s on 4 vCPUs (AMD EPYC).", "The learned potential PET-OMat, screening and relaxations of candidate slabs, 3 runs (at most 96 atoms): from 42 s (1 face) to 6.7 min (13 faces) on 16 vCPUs (AMD EPYC), summing to 8.3 min.", "r²SCAN relaxation in a fixed cell (32 atoms, 28 k-points, spin-polarised, cell with vacuum, 6 steps): 9.8 min on 16 vCPUs (Intel Xeon Platinum 8375C).", "r²SCAN relaxation in a fixed cell (80 atoms, 15 k-points, spin-polarised, cell with vacuum, 5 steps): 41 s on one H100 GPU.", "r²SCAN single point, 2 runs (spin-polarised): 19 s (32 atoms, 60 k-points, cell with vacuum) and 34 s (16 atoms, 780 k-points) on one H100 GPU.", "r²SCAN single point (16 atoms, 800 k-points, spin-polarised): 4.5 min on 16 vCPUs (Intel Xeon).", "r²SCAN single point, unfinished (80 atoms, 28 k-points, spin-polarised, cell with vacuum): 5.0 h on 32 vCPUs (Intel Xeon).", "r²SCAN relaxation in a fixed cell, with its SCF unconverged (32 atoms, 49 k-points, spin-polarised, cell with vacuum): 43 min on 16 vCPUs (Intel Xeon).", "r²SCAN relaxation in a fixed cell (32 atoms, 49 k-points, spin-polarised, cell with vacuum, 5 steps): 1.7 h on 32 vCPUs (Intel Xeon).", "r²SCAN single point, with its SCF unconverged (32 atoms, 100 k-points, spin-polarised, cell with vacuum): 85 min on 16 vCPUs (Intel Xeon).", "r²SCAN single point (32 atoms, 100 k-points, spin-polarised, cell with vacuum): 1.8 h on 32 vCPUs (Intel Xeon).", "Together these used 312 vCPU-hours and 94 s of an H100.", "These runs were for 3 cuts of its faces together."]}}